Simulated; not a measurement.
{"material": "amorphous SiO₂/largely crystalline HfO₂ with an oxide layer of 75% Ba and 25% Lu", "family": "dipole layers between amorphous silica and largely crystalline hafnia", "design": {"dopant": "Ba", "codopant": "Lu", "share": 25}, "added_cations_1e14_per_cm2": {"Ba": 5.44, "Lu": 1.81}, "method": "Learned potentials made this structure. NEP89 quenched the two films, and PET-MAD relaxed them, and then, with every mass set to 25 u, melted the middle of the stack at 5000 K, held it at 3200 K for 4.5 ps, cooled it to 1400 K in 9 ps and then to 100 K, and relaxed it. r²SCAN at 500 eV (PAW, Γ point, dipole correction) then relaxed it for up to 12 steps, towards 0.12 eV/Å. Atoms tagged 0 stayed where the potentials put them, and those tagged 2 moved as one body. The undoped stacks' and crystalline oxides' values were calculated beforehand in the DFT code, with the same PAW files. A threshold shift is the vacuum step of a blank, which is the same stack with a layer of HfO₂, less this stack's.", "check_against_measurements": "This method missed its check: for six elements, differences between mean shifts were 0.32 V off, where 0.25 was allowed and predicting no change gives 0.44. That supports a large change's direction, and not its size. The other quantities are unchecked. No measured shift was compared for Ba. No measured shift was compared for Lu.", "limits": "There is no silicon channel, gate metal or fixed charge, and the layer was put at the interface by hand. The potentials have no explicit long-range electrostatics. PET-MAD's energies favour large dipoles more than r²SCAN's do, so it probably exaggerates differences between layers. The slab's free faces can set its gap. The melt's height is fixed by an assumed volume for each oxide, which the added thickness mostly repeats.", "note": "This is one small glass. Its step scatters from glass to glass by 0.6 to 1.2 V, depending on the layer, so only the mean of many is a prediction. A state's shares are as the DFT code divides it among the atoms, and another division would give other shares.", "zero_of_the_shifts": "The blank only adds HfO₂ to HfO₂, which should shift nothing, yet its vacuum step lies 0.26 ± 0.05 V from that of the stack with no layer, for an unknown cause. So the zero of these shifts is unsure by about that much, and those from the blank were mostly more negative than the measured ones.", "threshold_shift_of_all_cells_V": {"mean": -1.091, "standard_error": 0.083, "cells": 128, "mean_from_the_stack_with_no_layer": -0.827}, "r2SCAN": {"vacuum_step_hafnia_less_silica_eV": -0.074, "slab_gap_eV": 4.269, "highest_filled_state_shares": {"O": 0.96, "Si": 0.0, "Hf": 0.04, "Ba": 0.0, "Lu": 0.0}, "lowest_empty_state_shares": {"O": 0.65, "Si": 0.13, "Hf": 0.06, "Ba": 0.12, "Lu": 0.03}, "threshold_shift_V": -0.842, "largest_force_left_eV_per_angstrom": 0.108, "dopants": {"Ba": {"effective_coordination_number": 5.47, "oxygen_bond_angstrom": 2.715, "share_of_its_oxygens_on_Si": 0.61, "share_of_its_oxygens_on_Hf": 0.61}, "Lu": {"effective_coordination_number": 4.03, "oxygen_bond_angstrom": 2.161, "share_of_its_oxygens_on_Si": 0.62, "share_of_its_oxygens_on_Hf": 0.38}}, "Si_O_Si_bridges": 40, "oxygens_on_one_Si": 16, "O_O_bonds": 0}, "structure_from_the_learned_potentials": {"cell_angstrom": [10.5, 10.5, 30.0], "elements": "O O O O O O O O O O Si O O Si O Si O Si Si Si O O Si O Si Si O O O O O O O O O Si Si Si Si O O O O Si Si Si Si O O O O O O Si O Si Si Si O Si Si O O O Si O O O O O O O O O Hf O O Hf O O O O Hf Hf O Hf Hf O O O O O O O Hf Hf Hf O O O Hf O O O O Hf O O O O O Hf Hf O O O O Hf O O O Hf Hf O O Hf Hf O O O Hf O Hf O O Hf Hf O Hf O Hf O O O O Ba O O Ba Ba O Ba Ba O Ba O Lu O Lu O O", "tags": "11111101011001100110110011000111111010000000110010101101010001010100000021221212222211112112111112211221111222121222221121212211222221111121221111111111111111111", "positions_angstrom": [[1.959, 5.012, 10.715], [2.682, 7.337, 12.102], [4.985, 9.776, 13.175], [8.257, 3.101, 14.787], [10.019, 4.25, 10.744], [9.643, 1.851, 13.085], [4.453, 9.65, 7.003], [0.009, 5.23, 15.794], [8.537, 1.467, 6.555], [8.678, 6.833, 10.772], [3.02, 5.846, 11.625], [7.376, 3.233, 5.242], [0.946, 4.693, 7.244], [0.443, 1.212, 12.315], [5.733, 0.305, 10.933], [6.876, 3.673, 9.165], [5.668, 2.308, 6.767], [4.352, 1.284, 16.996], [1.048, 3.697, 10.541], [7.638, 4.477, 6.283], [7.506, 4.641, 10.264], [7.002, 2.105, 9.58], [7.037, 1.801, 6.027], [3.736, 7.984, 9.062], [0.151, 6.844, 15.967], [9.802, 10.089, 9.777], [4.227, 7.091, 6.656], [0.634, 2.072, 6.835], [2.06, 8.692, 7.137], [9.466, 5.729, 13.159], [3.465, 4.92, 12.853], [4.415, 6.039, 10.763], [6.193, 7.978, 10.704], [8.435, 9.431, 10.388], [7.203, 6.372, 14.428], [10.15, 5.696, 7.267], [8.588, 6.922, 13.774], [1.544, 3.213, 7.573], [5.978, 0.838, 9.414], [6.539, 0.26, 5.65], [0.088, 8.867, 8.969], [5.784, 6.479, 8.632], [7.687, 3.846, 7.781], [4.573, 2.698, 7.892], [5.633, 0.645, 12.63], [5.033, 7.17, 9.844], [0.469, 8.68, 7.387], [9.09, 5.178, 6.142], [4.603, 1.912, 12.732], [5.279, 3.87, 8.807], [7.081, 1.07, 13.291], [10.352, 9.984, 6.611], [1.19, 2.556, 11.694], [7.797, 8.124, 11.147], [9.738, 0.863, 8.742], [8.365, 1.541, 14.21], [5.798, 6.813, 7.025], [8.962, 5.365, 10.204], [4.536, 1.378, 8.848], [9.944, 0.983, 7.141], [3.575, 8.362, 7.473], [8.028, 8.148, 12.764], [6.461, 5.6, 6.196], [1.42, 0.376, 13.236], [6.073, 9.755, 6.866], [5.865, 0.708, 17.276], [9.519, 5.755, 8.76], [6.605, 8.215, 6.714], [3.15, 3.108, 7.232], [6.627, 10.364, 8.282], [1.504, 2.949, 9.16], [10.481, 7.232, 6.87], [4.554, 1.319, 22.941], [10.235, 7.264, 17.49], [1.052, 8.04, 24.331], [1.05, 9.294, 22.748], [6.507, 10.408, 21.03], [6.301, 5.456, 23.23], [9.776, 5.2, 21.074], [1.054, 6.568, 22.943], [6.3, 4.081, 24.701], [8.048, 9.296, 22.748], [9.802, 5.457, 23.23], [4.554, 2.788, 24.332], [4.856, 4.551, 15.067], [1.087, 3.932, 20.592], [9.806, 1.222, 19.526], [2.84, 2.737, 20.51], [8.051, 6.571, 22.94], [8.014, 7.633, 19.031], [6.085, 2.693, 20.461], [1.055, 4.043, 22.751], [6.36, 7.84, 20.933], [0.918, 5.203, 19.007], [3.73, 3.236, 14.014], [1.116, 9.129, 20.709], [2.686, 1.07, 19.306], [2.804, 1.641, 24.758], [2.801, 4.082, 24.709], [0.938, 2.346, 18.857], [7.99, 3.761, 20.594], [9.797, 1.642, 24.758], [2.804, 6.892, 24.758], [6.32, 5.156, 21.046], [0.933, 10.28, 19.045], [6.288, 6.412, 19.18], [8.089, 5.055, 19.066], [6.301, 9.332, 24.706], [8.052, 1.324, 22.932], [4.552, 6.571, 22.939], [2.563, 0.097, 21.134], [9.799, 0.206, 23.231], [4.448, 4.038, 20.591], [6.3, 6.89, 24.757], [9.802, 6.892, 24.756], [4.558, 9.295, 22.746], [4.549, 4.044, 22.75], [2.801, 0.206, 23.23], [2.793, 8.109, 20.379], [9.851, 2.685, 20.891], [1.051, 1.319, 22.948], [4.683, 8.96, 20.579], [4.553, 8.04, 24.33], [9.774, 10.433, 21.115], [2.802, 9.333, 24.699], [8.052, 2.79, 24.327], [6.414, 1.067, 19.291], [4.578, 5.21, 19.005], [8.052, 4.048, 22.745], [6.306, 1.639, 24.755], [8.051, 8.041, 24.332], [9.8, 4.084, 24.702], [6.304, 0.204, 23.23], [2.751, 5.153, 21.164], [4.07, 2.372, 18.22], [9.673, 6.33, 19.261], [8.072, 8.956, 20.614], [8.137, 10.303, 19.02], [1.052, 2.792, 24.335], [4.537, 0.16, 19.535], [2.803, 5.454, 23.235], [9.797, 9.333, 24.703], [10.01, 7.887, 20.543], [6.495, 6.234, 17.151], [1.622, 7.467, 15.706], [0.992, 10.135, 15.646], [8.133, 2.302, 19.061], [1.765, 3.314, 14.513], [2.126, 3.838, 17.03], [2.96, 9.767, 11.439], [8.885, 0.452, 15.253], [4.628, 7.162, 13.971], [7.537, 8.908, 16.767], [9.503, 7.63, 14.984], [2.882, 7.058, 18.126], [4.139, 1.986, 15.569], [10.231, 4.014, 14.084], [3.033, 0.318, 17.256], [6.784, 4.775, 15.74], [5.072, 8.035, 18.791], [0.138, 0.191, 11.038]]}, "structure_after_r2SCAN": {"cell_angstrom": [10.5, 10.5, 30.0], "elements": "O O O O O O O O O O Si O O Si O Si O Si Si Si O O Si O Si Si O O O O O O O O O Si Si Si Si O O O O Si Si Si Si O O O O O O Si O Si Si Si O Si Si O O O Si O O O O O O O O O Hf O O Hf O O O O Hf Hf O Hf Hf O O O O O O O Hf Hf Hf O O O Hf O O O O Hf O O O O O Hf Hf O O O O Hf O O O Hf Hf O O Hf Hf O O O Hf O Hf O O Hf Hf O Hf O Hf O O O O Ba O O Ba Ba O Ba Ba O Ba O Lu O Lu O O", "tags": "11111101011001100110110011000111111010000000110010101101010001010100000021221212222211112112111112211221111222121222221121212211222221111121221111111111111111111", "positions_angstrom": [[2.018, 4.915, 10.805], [2.597, 7.231, 12.231], [4.886, 9.758, 13.175], [8.1, 3.074, 14.657], [10.04, 4.3, 10.758], [9.512, 1.775, 13.016], [4.453, 9.65, 7.003], [-0.576, 5.124, 15.609], [8.537, 1.467, 6.555], [8.598, 6.933, 10.613], [3.064, 5.81, 11.683], [7.376, 3.233, 5.242], [0.946, 4.693, 7.244], [0.359, 1.154, 12.304], [5.702, 0.264, 10.9], [6.876, 3.673, 9.165], [5.668, 2.308, 6.767], [3.753, 1.076, 16.73], [1.043, 3.671, 10.555], [7.638, 4.477, 6.283], [7.522, 4.632, 10.265], [6.999, 2.104, 9.58], [7.037, 1.801, 6.027], [3.736, 7.984, 9.062], [-0.256, 6.701, 15.801], [9.779, 10.079, 9.762], [4.227, 7.091, 6.656], [0.634, 2.072, 6.835], [2.06, 8.692, 7.137], [9.132, 5.704, 12.877], [3.617, 4.904, 12.875], [4.374, 6.065, 10.739], [6.121, 8.07, 10.598], [8.378, 9.494, 10.346], [6.988, 6.277, 14.369], [10.15, 5.696, 7.267], [8.296, 6.86, 13.616], [1.544, 3.213, 7.573], [5.978, 0.838, 9.414], [6.539, 0.26, 5.65], [0.088, 8.867, 8.969], [5.784, 6.479, 8.632], [7.687, 3.846, 7.781], [4.573, 2.698, 7.892], [5.51, 0.603, 12.567], [5.006, 7.178, 9.823], [0.469, 8.68, 7.387], [9.09, 5.178, 6.142], [4.454, 1.85, 12.6], [5.279, 3.87, 8.807], [6.947, 1.069, 13.189], [10.352, 9.984, 6.611], [1.097, 2.481, 11.659], [7.695, 8.181, 11.055], [9.738, 0.863, 8.742], [8.2, 1.526, 14.12], [5.798, 6.813, 7.025], [8.951, 5.417, 10.229], [4.536, 1.378, 8.848], [9.944, 0.983, 7.141], [3.575, 8.362, 7.473], [7.812, 8.136, 12.671], [6.461, 5.6, 6.196], [1.293, 0.334, 13.274], [6.073, 9.755, 6.866], [5.26, 0.511, 17.01], [9.519, 5.755, 8.76], [6.605, 8.215, 6.714], [3.15, 3.108, 7.232], [6.627, 10.364, 8.282], [1.504, 2.949, 9.16], [10.481, 7.232, 6.87], [3.858, 1.345, 22.626], [9.74, 7.236, 17.26], [0.356, 8.066, 24.016], [0.353, 9.32, 22.433], [5.861, 10.406, 20.725], [5.604, 5.481, 22.916], [9.0, 5.208, 20.737], [0.358, 6.594, 22.628], [5.604, 4.106, 24.386], [7.352, 9.322, 22.433], [9.105, 5.483, 22.916], [3.857, 2.814, 24.018], [4.775, 4.158, 15.11], [0.42, 3.874, 20.279], [9.124, 1.227, 19.18], [2.205, 2.776, 20.104], [7.355, 6.597, 22.626], [7.359, 7.614, 18.699], [5.411, 2.699, 20.169], [0.359, 4.068, 22.436], [5.726, 7.838, 20.608], [0.185, 5.111, 18.723], [3.554, 3.122, 13.898], [0.405, 9.172, 20.412], [2.013, 1.028, 18.996], [2.107, 1.666, 24.443], [2.105, 4.107, 24.394], [0.287, 2.31, 18.55], [7.302, 3.779, 20.248], [9.101, 1.668, 24.443], [2.107, 6.918, 24.444], [5.666, 5.185, 20.695], [0.242, 10.249, 18.692], [5.597, 6.452, 18.831], [7.398, 5.004, 18.59], [5.605, 9.358, 24.391], [7.356, 1.35, 22.617], [3.856, 6.596, 22.624], [1.78, 0.198, 20.823], [9.103, 0.232, 22.917], [3.8, 4.048, 20.299], [5.604, 6.915, 24.443], [9.105, 6.918, 24.442], [3.862, 9.321, 22.431], [3.853, 4.069, 22.435], [2.105, 0.232, 22.916], [2.123, 8.184, 20.252], [9.157, 2.692, 20.549], [0.354, 1.344, 22.633], [4.044, 8.95, 20.318], [3.857, 8.066, 24.016], [9.096, 10.452, 20.792], [2.106, 9.359, 24.385], [7.355, 2.816, 24.012], [5.731, 1.054, 19.008], [3.945, 5.142, 18.648], [7.356, 4.074, 22.43], [5.61, 1.665, 24.44], [7.355, 8.066, 24.017], [9.104, 4.109, 24.387], [5.608, 0.229, 22.915], [2.073, 5.175, 20.815], [3.505, 2.234, 17.882], [8.978, 6.299, 18.964], [7.428, 8.956, 20.301], [7.481, 10.296, 18.712], [0.355, 2.817, 24.02], [3.868, 0.162, 19.341], [2.106, 5.479, 22.92], [9.1, 9.359, 24.388], [9.347, 7.881, 20.219], [5.772, 6.38, 16.782], [1.3, 7.108, 15.631], [0.536, 9.895, 15.542], [7.436, 2.306, 18.732], [1.557, 3.529, 14.265], [1.673, 3.801, 16.795], [2.89, 9.627, 11.561], [8.626, 0.433, 15.203], [4.202, 6.885, 14.497], [7.063, 8.989, 16.418], [9.283, 7.588, 14.748], [2.097, 6.892, 18.183], [3.48, 1.684, 15.282], [9.98, 4.008, 13.798], [2.464, 0.11, 17.075], [6.645, 4.721, 15.806], [4.306, 7.988, 18.539], [0.113, 0.12, 11.037]]}, "run_times": ["melt and quench of 2 cells with the learned potential PET-MAD, 64 runs (161 atoms): 1,954 to 5,116 s each on 4 vCPUs (AMD EPYC, Intel Xeon).", "r²SCAN relaxation, 128 runs (161 atoms): 110 to 1,022 s each on 16 vCPUs (AMD EPYC, Intel Xeon).", "HSE06 single point, 4 runs (161 atoms): 421 to 685 s each on 16 vCPUs (AMD EPYC, Intel Xeon)."]}